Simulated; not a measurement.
{"formula": "CsTlMo2O8", "space_group": "P-3m1", "property": "refractive index and optical absorption", "method": {"name": "r²SCAN by independent particles, moved to HSE06's gap, without excitons, local fields, phonons or spin–orbit coupling", "program": "dft", "known_error": "In our tests on 54 crystals with direct gaps over 1.2 eV, it missed the refractive index measured below the gap by 3% on average, while Abbe numbers were about a quarter too high, and absorption near the edge was often only half the measured."}, "notes": ["If p, d or f levels of Tl form a band edge, spin–orbit coupling mixes them, which can brighten a weak or forbidden transition, though not one that parity forbids.", "The onsets share the error of HSE06's gap. In our tests on 35 oxides of early transition metals to which it gave over 4 eV, HSE06's gap was always wider than the measured one, mostly an edge of absorption, by 1.0 eV on average.", "The remaining notes are on the crystal's structure and ground state.", "In a wide-gap oxide of Ti, V, Nb, Ta, Mo or W, the gap in r²SCAN is typically 0 to 15% below the measured edge of absorption, by our tests."], "caution": "The crystal's structure or ground state is in some doubt; see the notes after the results.", "structure": {"cell": {"a": 5.96, "c": 8.17}, "sites": [["Cs", "1a", 0, 0, 0], ["Tl", "1b", 0, 0, 0.5], ["Mo", "2d", "1/3", "2/3", 0.2669], ["O", "2d", "1/3", "2/3", 0.0564], ["O", "6i", 0.1693, 0.8307, 0.3335]], "relaxed_in": "r²SCAN", "starting_structure": "a calculated one from the Open Quantum Materials Database"}, "values": {"refractive_index_at_long_wavelengths": 1.81, "electronic_permittivity": 3.29, "refractive_index_at_589_nm": 1.85, "refractive_index_at_589_nm_by_polarisation": {"across c": 1.85, "along c": 1.87}, "birefringence_at_long_wavelengths": 0.022, "birefringence_at_589_nm": 0.022, "abbe_number": 28, "onset_of_direct_absorption_at_1_per_μm_eV": 4.86, "onset_above_band_gap_eV": 0.12, "onset_of_direct_absorption_at_10_per_μm_eV": 5.23, "direct_absorption_at_589_nm_per_μm": 0, "efficiency_of_an_ideal_solar_cell_0.5_μm_thick_by_direct_absorption_percent": 0.0}, "ground_state": {"method": "r²SCAN", "program": "dft", "energy_above_hull_meV_per_atom": 10, "magnetic_order": "none"}, "notes_on_the_results": {"notes": ["Every transition is moved up by 1.06 eV, which makes the least direct gap 4.74 eV, as in HSE06. That is also its band gap.", "The transition across r²SCAN's least direct gap, at M, is forbidden or nearly so: its Kane energy 2|p|²/m is under 0.01 eV. The first transition at that point whose mean Kane energy is 1 eV or more lies 1.03 eV higher.", "Up to 12 eV, the mean ε₂, smoothed by 0.1 eV, has peaks of 7.3 at 6.5 eV, 7.0 at 8.6 eV and 2.5 at 10.3 eV.", "The remaining notes are on the crystal's structure and ground state.", "The crystal lies 10 meV per atom above another structure of this formula, one built by analogy with a form of CsYMo₂O₈, in space group Pccm."]}, "run_times": {"this_property": ["HSE06 single point with band energies (12 atoms, 36 k-points, bands at 5 k-points): 17 s on 16 vCPUs (Intel Xeon).", "r²SCAN single point with independent-particle optics (12 atoms, 100 k-points, 108 bands, k·p interpolation between the k-points): 67 s on 4 vCPUs (Intel Xeon).", "r²SCAN single point with independent-particle optics (12 atoms, 100 k-points, 1 k-point for the optics, 36 empty bands): 21 s on 4 vCPUs (Intel Xeon).", "Together these used 10 vCPU-minutes."]}}